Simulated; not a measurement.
{"formula": "K2PbCd2Te4", "space_group": "C2/m", "property": "spin–orbit splittings at the band edges", "method": {"name": "r²SCAN with spin–orbit coupling", "program": "dft", "known_error": "In our tests on 11 semiconductors with no atom heavier than tellurium, r²SCAN's split-off energies were typically 5% under the measured ones (in Carrier and Wei, arXiv:cond-mat/0403409), while its gaps are usually too narrow, and its spin splittings have had only one test against measurement (Sakano et al., arXiv:1205.3005)."}, "notes": ["The bands, and so the gap, were made self-consistent with spin–orbit coupling, with no atom moved.", "The crystal has an inversion, which with time reversal keeps every level twofold, so no band's spins are split.", "Coordinates of k are in the reciprocal axes of the conventional cell.", "The remaining notes are on the crystal's structure and ground state.", "With spin–orbit coupling a gap in r²SCAN+rVV10 is usually too narrow, so it needn't be nearer the real one than the gap without."], "caution": "The crystal's structure or ground state is in some doubt; see the notes after the results.", "values": {"r²SCAN_gap_without_the_coupling_eV": 1.44, "r²SCAN_gap_with_the_coupling_eV": 1.27, "valence_top_at": "near k = (0.13, 0.15, −0.5)", "conduction_bottom_at": "zone-boundary point k = (0, 0, 0.5)", "valence_spin_splitting_meV": 0, "valence_spin_splitting_coefficient_α_eV_Å": 0, "conduction_spin_splitting_meV": 0, "conduction_spin_splitting_coefficient_α_eV_Å": 0}, "structure": {"cell": {"a": 17.053, "b": 4.585, "c": 8.538, "beta": 110.17}, "sites": [["K", "4i", 0.1241, 0, 0.5519], ["Pb", "2a", 0, 0, 0], ["Cd", "4i", 0.3285, 0, 0.0171], ["Te", "4i", 0.2081, 0, 0.2008], ["Te", "4i", 0.4854, 0, 0.2584]], "relaxed_in": "r²SCAN+rVV10", "starting_structure": "a calculated one from the Alexandria database"}, "ground_state": {"method": "r²SCAN+rVV10", "program": "dft", "energy_above_hull_meV_per_atom": 6, "magnetic_order": "none"}, "notes_on_the_results": {"notes": ["Without the coupling, neither edge is a threefold level that lies clear of the other bands, so no split-off energy is given.", "The remaining notes are on the crystal's structure and ground state.", "Spin–orbit coupling narrows the gap in r²SCAN+rVV10 little, if at all. In our tests on such compounds of Pb, Bi or Po, that gap was typically 20 to 30% narrower than HSE06's, which may itself be too wide."]}, "run_times": {"this_property": ["r²SCAN single point, 2 runs (9 atoms): 12 s (36 k-points) and 32 s (135 k-points) on 4 vCPUs (Intel Xeon).", "r²SCAN single point with band energies (9 atoms, 36 k-points, bands at 86 k-points): 11 s on 16 vCPUs (Intel Xeon).", "r²SCAN single point with band energies, 2 runs (9 atoms, 36 k-points): 33 s (bands at 53 k-points) and 33 s (bands at 41 k-points) on 4 vCPUs (Intel Xeon).", "r²SCAN+SOC single point with band energies (9 atoms, 36 k-points, with a search for the band edges over many further k-points): 15 s on 16 vCPUs (Intel Xeon).", "Together these used 14 vCPU-minutes."]}}